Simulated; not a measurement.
{"formula": "Tc", "space_group": "P6_3/mmc", "property": "sound speeds, the Debye temperature, and rough estimates of the thermal conductivity", "method": {"name": "Christoffel's equation for sound, starting from the crystal as relaxed in BLYP", "program": "dft", "run_in": "BLYP", "by_quantity": ["Debye temperature, longitudinal speed of sound, transverse speed of sound: BLYP, from the elastic constants"], "in_general": "The elastic constants, from strained cells in the ground state's own method, give the speeds and the Debye temperature. Cahill's model gives the conductivity of a glass, and Slack's formula a rough one for the crystal, with no scattering calculated and the anharmonicity guessed from Poisson's ratio. In our test on 51 measured crystals, with r²SCAN's elastic constants, Slack's was typically off by a factor of 2.6, either way. The ground state's own program gives the stresses. Our own scripts fit the elastic constants to them, and apply the published formulas."}, "structure": {"cell": {"a": 2.795, "c": 4.454}, "sites": [["Tc", "2c", "1/3", "2/3", 0.25]], "relaxed_in": "BLYP", "starting_structure": "a measured one from the Crystallography Open Database"}, "values": {"longitudinal_sound_speed_of_a_polycrystal_in_km/s": 6.25, "shear_sound_speed_of_a_polycrystal_in_km/s": 3.31, "Debye_mean_of_the_sound_speeds_in_km/s": 3.7, "highest_sound_speed_in_any_direction_in_km/s": 6.64, "lowest_sound_speed_in_any_direction_in_km/s": 3.1, "acoustic_impedance_of_a_polycrystal_in_MRayl": 67.5, "Debye_temperature_from_the_elastic_constants_in_K": 446, "least_lattice_thermal_conductivity_at_300_K_by_Cahill's_model_in_W/(m_K)": 1.01, "lattice_thermal_conductivity_at_300_K_by_Slack's_formula_in_W/(m_K)": null}, "notes_on_the_results": {"notes": ["Sound, from the elastic constants by the DFT code's BLYP: in a polycrystal 6.25 km/s lengthwise and 3.31 in shear, from a bulk modulus of 264 GPa, a shear modulus of 119 GPa and a density of 10.79 g/cm³. Its acoustic impedance is 67.5 MRayl.", "The three waves' speeds in km/s are 6.31, 3.33 and 3.10 along a; 6.64, 3.10 and 3.10 along c. Over all directions they range from 3.10 to 6.64.", "Debye temperature: 446 K, from a mean speed of 3.70 km/s, which is over the single crystal's directions and weights the slowest waves most.", "Cahill's model gives 1.01 W/(m K) at 300 K for the conductivity that its lattice would have as a glass, which is roughly the least that it could have.", "In BLYP it is a metal, whose electrons carry and scatter heat, so Slack's estimate is left out."]}, "run_times": {"this_calculation": ["BLYP relaxation in a fixed cell for the elastic constants, 2 runs (2 atoms, 15,138 k-points, 1 step): 4 to 5 s each on 4 vCPUs (AMD EPYC).", "BLYP relaxation in a fixed cell for the elastic constants, 2 runs (2 atoms, 15,138 k-points, 10 steps): 48 to 67 s each on 16 vCPUs (AMD EPYC).", "Together these used 31 vCPU-minutes."]}}